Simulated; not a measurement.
{"step": "Mo(NH)I* → MoI* + NH*", "face": "β-Mo₂N(001)", "about": "Part of a network of reactions for the thermal atomic layer deposition of Mo2N on itself. The slab was cut from the crystal at rev-vdW-DF2's lattice (a = 4.244, c = 7.987 Å), and is 10.3 Å thick, with its lowest 67% of atoms held and Mo and N outermost. In rev-vdW-DF2 it had the lowest surface energy of 12 endings with the film's own formula, of 8 low-index faces that aren't polar, each in its smallest cell. In rev-vdW-DF2's tests of this slab with Cl, CO and an adatom, a finer k-mesh than the energies' moved an energy of adsorption by up to 0.03 eV (1.3%), a wider cell (where the site was the same) by 0.01 eV (0.4%), and more held layers by 0.01 eV (0.6%), where the percentages are of those energies' mean size. In rev-vdW-DF2 3.5% of the bulk crystal's phonon modes are imaginary, down to 125i cm⁻¹, so it may distort, though this slab didn't. By that functional's static energies this ending would take up more N wherever the film is stable, so a lone fragment here binds to a face that would probably be partly covered. Vibrations are taken on a rigid slab, so by the reduced mass the stretch of a bond to one of its N, other than H's, can be a quarter or more too low. The film is taken to be this form of the crystal, though it may grow in another, or be amorphous.", "method": "Plane-wave PAW DFT in our DFT code. rev-vdW-DF2 made the structures and vibrations, from starts that learned potentials proposed, and r²SCAN+rVV10, optB88-vdW and RPBE are single points on those structures. optB88-vdW is close kin to rev-vdW-DF2, so their agreement shows little, and RPBE has no dispersion, so it binds large fragments too weakly. A star marks what is adsorbed. Each fragment is alone in its cell on a clean face, where a film that grows is crowded and rough. Energies are electronic, with no zero-point energy unless they say so. The slab is Mo72N36, with its lowest 72 atoms held, in a cell of 1.08 nm² by 25 Å, with a dipole correction. Its k-mesh is 2×2 shifted for structures and 3×3 shifted for energies, which are extrapolated from a Gaussian smearing of 0.2 eV. Each energy had a search for lower electronic states. rev-vdW-DF2's also tested for a magnet, and the other methods have spin only where it found one. Wavenumbers are with the slab held still, so by the reduced mass the stretch of a bond to one of its atoms is too low, by up to about half where that atom is much the lighter. Reactants and products are each at their lowest found, and apart, from runs that aren't among those timed here. Atoms count as bonded within 1.22 times the sum of their covalent radii plus 0.1 Å, and hollows of different stacking aren't told apart.", "search": "The learned potential PET-MAD began 18 scans and 40 guesses with the bonds half made, and refined the lowest, which it also tried at 24 other places. Another learned potential climbed from 32 copies of the lowest tops. DFT tried 3 of the lowest paths, and a lower one may exist. Moves between sites and conformers are taken to be faster than the step. One calculator jumped between all these structures, which is the likely cause of any warning on its trajectory's energy.", "known_errors": ["Against 15 barriers of small molecules on Ru, Rh, Ir and NiAl, derived from measurements (three are those of functionals that match molecular beams, one of them RPBE), the mean absolute error was 0.41 eV (46% of the mean size) in rev-vdW-DF2, 0.50 (55%) in r²SCAN+rVV10, 0.35 (39%) in optB88-vdW and 0.16 (18%) in RPBE. On average rev-vdW-DF2 put the 7 from the gas 0.56 eV (77%) too low, the 5 splittings on the surface 0.29 eV (31%) too low and the 3 recombinations 0.28 eV (22%) too high. In rev-vdW-DF2, 29 differences between them of over 0.2 eV (0.87 on average) were 58% off, and 86% had the right sign. So rev-vdW-DF2 missed our pass mark (0.2 eV and 25%, with differences under 50% off and 85% right in sign). RPBE met it. Trends between faces are barely tested. No measured case had a halogen, a precursor or a large ligand, or was on Mo or a silicide.", "In all 26 whole reactions that were checked against tabulated enthalpies (of metal halides, carbonyls and RuO₄), all four methods put the way from the gaseous precursor to the film too far uphill, by a mean 1.6 to 1.9 eV a molecule (47% to 57% of the mean size). Their spread doesn't show this error, and how it's shared among the steps is unknown.", "A random 162 steps were searched again on PET-MAD alone, about three times as hard and from another seed. In rev-vdW-DF2 its top was over 0.1 eV lower (about 14% of a typical barrier) in 24, and that much higher in 11. Only 10 of the lower ones were converged saddles that lead to the products, and those were at most 0.5 eV lower.", "As a test of the program alone, VASP made r²SCAN+rVV10 single points on the same structures for 1099 steps of smaller fragments without spin. Its barriers differed from our DFT code's by a mean 0.004 eV (0.6% of their mean size), and by at most 0.03."], "outcome": "The top is a saddle that was converged on DFT's forces, with a negative curvature along its mode. DFT relaxations from its two sides gave the structures before and after it. Those could stop at 0.05 eV/Å, so either may be a shelf and no true minimum.", "top_above_the_reactants_eV": {"r²SCAN+rVV10": 1.31, "RPBE": 1.54}, "reaction_energy_eV": {"rev-vdW-DF2": 0.49, "r²SCAN+rVV10": 0.59, "optB88-vdW": 0.49, "RPBE": 0.75, "range": "0.26 eV, 45% of their mean size (0.10 eV without RPBE)", "signs": "agree"}, "rates": {"about": "By transition-state theory, at kT/h over the highest in free energy of the top and the two sides, with no tunnelling, diffusion or count of equivalent paths. Where two fragments meet, a constant is per site, and is to be multiplied by both coverages. The adsorbate's atoms vibrate harmonically on a rigid slab, with imaginary modes and those under 50 cm⁻¹ raised to that, which understates the entropy of what is loosely bound.", "°C": [200, 300, 400], "forward": {"rev-vdW-DF2_zero_point_change_to_the_top_eV": -0.01, "rev-vdW-DF2_prefactor_over_the_top_at_300_°C_per_s": "2.2e+12", "log10_rate_constant_per_s": {"rev-vdW-DF2": [-0.8, 1.5, 3.1], "r²SCAN+rVV10": [-1.4, 1.0, 2.7], "optB88-vdW": [-0.9, 1.5, 3.1], "RPBE": [-4.0, -1.1, 0.9], "range": [3.2, 2.6, 2.2], "range_without_RPBE": [0.6, 0.5, 0.4]}}, "backward": {"rev-vdW-DF2_zero_point_change_to_the_top_eV": -0.02, "rev-vdW-DF2_prefactor_over_the_top_at_300_°C_per_s": "3.6e+12", "log10_rate_constant_per_s": {"rev-vdW-DF2": [4.6, 6.0, 7.0], "r²SCAN+rVV10": [5.1, 6.4, 7.4], "optB88-vdW": [4.6, 6.0, 7.0], "RPBE": [4.4, 5.8, 6.8], "range": [0.7, 0.6, 0.6], "range_without_RPBE": [0.5, 0.4, 0.4]}}}, "in_rev-vdW-DF2": {"apart": {"Mo(NH)I*": "Mo to 4 Mo; I to 1 Mo; N to 1 Mo", "MoI*": "Mo to 3 Mo and 1 N; I to 2 Mo", "NH*": "N to 4 Mo"}, "along_the_path": {"before": {"eV_against_the_top_on_the_structures_mesh": -0.47, "parting_Mo1–N3_Å": 2.07, "bonded": "Mo to 3 Mo and 1 N; I to 3 Mo; N to 2 Mo"}, "top": {"eV_against_the_top_on_the_structures_mesh": 0.0, "parting_Mo1–N3_Å": 2.61, "bonded": "Mo to 3 Mo and 1 N; I to 2 Mo; N to 3 Mo"}, "after": {"eV_against_the_top_on_the_structures_mesh": -0.14, "parting_Mo1–N3_Å": 3.2, "bonded": "Mo to 3 Mo and 1 N; I to 2 Mo; N to 3 Mo"}}, "at_the_top": {"bonds_to_the_slab_Å": {"Mo1–N(s)": [2.0], "Mo1–Mo(s)": [2.19, 2.82, 2.9], "I2–Mo(s)": [2.93, 3.33], "N3–Mo(s)": [2.18, 2.25, 2.31]}, "own_bonds_Å": {"Mo1–I2": 2.89, "Mo1–N3": 2.61, "N3–H4": 1.03}, "bader_charge_e": -0.83, "bader_charges_e": {"Mo1": 0.56, "I2": -0.45, "N3": -1.27, "H4": 0.34}, "work_function_eV": {"clean": 4.15, "with_it": 4.05}, "d_band_centre_of_the_bonded_atoms_when_clean_eV": -0.31, "largest_move_of_a_slab_atom_Å": 0.32, "wavenumbers_cm-1": "95i 26 79 95 166 214 257 281 398 609 794 3276"}}, "doubts": ["Some of these results are doubtful; see the notes after them."], "notes_on_the_results": {"doubts": ["Mo(NH)I* had the program's warning on its electronic state: density in vacuum."]}, "run_times": ["a search for a fragment's poses with the learned potential PET-MAD (112 atoms): 710 s on 16 vCPUs (Intel Xeon).", "a search for a step's saddles with the learned potential PET-MAD (112 atoms): 1,467 s on 16 vCPUs (AMD EPYC).", "rev-vdW-DF2 search for a saddle and its ends in our DFT code, with the learned potential PET-MAD choosing the steps, 2 runs (112 atoms): 1,102 to 11,301 s each on 16 vCPUs (Intel Xeon).", "rev-vdW-DF2 relaxation of a slab in our DFT code (108 atoms): 56 s on 16 vCPUs (AMD EPYC).", "rev-vdW-DF2 single point on a slab in our DFT code, with a search for lower electronic states, 3 runs (108 to 112 atoms): 35 to 860 s each on 16 vCPUs (AMD EPYC, Intel Xeon).", "r²SCAN+rVV10 single point on a slab in our DFT code, with a search for lower electronic states, 2 runs (108 to 112 atoms): 160 to 332 s each on 16 vCPUs (AMD EPYC, Intel Xeon).", "optB88-vdW single point on a slab in our DFT code, with a search for lower electronic states, 2 runs (108 to 112 atoms): 138 to 247 s each on 16 vCPUs (Intel Xeon).", "RPBE single point on a slab in our DFT code, with a search for lower electronic states, 2 runs (108 to 112 atoms): 88 to 180 s each on 16 vCPUs (Intel Xeon).", "searches for saddles and their ends with a learned potential, and not DFT (112 atoms): 44 s on one shared H100.", "rev-vdW-DF2 force constants of an adsorbate by finite differences in our DFT code (112 atoms): 2,120 s on 16 vCPUs (Intel Xeon)."]}